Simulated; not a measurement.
{"material": "amorphous Al₂Sr₂O₅ on monolayer WS₂", "family": "amorphous insulators on monolayer channels", "design": {"channel": "WS2", "host": "Sr", "guest": "Al", "share": 0.5, "nitrogen": 0}, "what": "one periodic stack of amorphous Al₂Sr₂O₅ and monolayer WS₂, with two interfaces", "formula": "Al28Sr28W12H8O74S24", "method": "A stack is periodic, with one perfect trigonal prismatic sheet of 12 formula units between the two faces of a film of the insulator. The film was melted and quenched alone by the learned potential PET-MAD, with every mass set to 25 u, and four hydrogens on each face, which extra anions balance (two H₂O in an oxide). Restraints kept it within 21 Å, the anions apart, and each hydrogen on an anion near its face. That potential, with D3's dispersion, laid the sheet on the film and set the stack's height. Then r²SCAN+rVV10 relaxed its atoms for up to about eight steps at Γ, and r²SCAN at one other k-point lined up the sheet and the film's middle by the potentials at their atoms. The insulator's edges are medians over 6 cells of the glass alone, which PET-MAD quenched and r²SCAN relaxed. They are from PBE0 with 1/ε∞ of exact exchange, in one snapshot of PET-MAD's zero-point and 300 K vibrations. The sheet is cut from the 2H crystal, as r²SCAN+rVV10 relaxes that. Its edges are the free sheet's in HSE06, each moved as spin–orbit coupling moves r²SCAN's. The code is our DFT code, but for the crystal, the spin–orbit shifts and the glass's ε∞, which are VASP's.", "check_against_measurements": {"summary": "This method failed its check, against 20 barriers for holes by photoemission on MoS₂ and WS₂ of one or more layers. A change of insulator was 1.31 eV off (root mean square), where 0.5 was allowed and predicting no change gives 1.28. The values were 1.0 eV off, and the worst, one each of TiO₂ and ZnO, 2.5 eV. Three changes of channel on silica were 0.95 eV off, against 0.57. Six conduction edges by internal photoemission were from 0.4 eV too low to 1.4 eV too high. These figures are from before hydrogen was tethered to the anions in the melt. The channel's gap, which the barrier for electrons subtracts, is unchecked, as are the density, the permittivity and the bonds.", "properties": {}}, "caveats": ["The barriers rest on the dipoles of the film's faces, which the potential and the assumed amount of hydrogen set, and the standard errors leave that out. The potential feels no long-range field, and nothing keeps a film unpolarised. So a stack's barriers are for the film's middle, between faces whose own can differ by 2 eV. An insulator that is grown on a sheet may meet it quite differently, and its screening of the sheet's gap isn't included.", "A stack has a gap if r²SCAN gives it over 0.3 eV at its one k-point. The others are averaged in, and the mean is unsound if they are the majority.", "By our own rule, a cell is partly crystallised if its cations' strongest Bragg peak is over half a perfect crystal's. Glassy ones have 0.15 to 0.4 of it, and some lie between.", "The hybrid's gaps of these glasses can miss those of real films by about 2 eV either way. Silica's is 9.9 eV against a measured 8.9 (Afanas'ev and Stesmans, 2000).", "The quick quench leaves defects in some films, such as molecules of water, or silicon with under four anions."], "against_photoemission": "This very pair wasn't compared. In the check's Al₂O₃ on monolayer WS₂, the barrier for holes is 0.32 eV above one group's measured value. This design may miss by another amount.", "this_stack": {"electron_barrier_ev": 3.629, "hole_barrier_ev": 0.424, "r2scan_gap_at_one_k_point_ev": 0.747}, "mean_of_all_stacks": {"electron_barrier_ev": 3.237, "hole_barrier_ev": 0.817, "percent_with_a_gap": 100.0}, "partly_crystallised": false, "strongest_bragg_peak_of_the_cations": 0.267, "closest_pair_across_without_hydrogen": {"atoms": "S–O", "angstrom": 2.95}, "hydrogens_on_no_anion": 0, "oxygens_with_two_or_more_hydrogens": 0, "quench_ps": 14.4, "structure_from_learned_potential": {"lattice_angstrom": [[10.97, 0.0, 0.0], [-5.485, 9.5, 0.0], [0.0, 0.0, 27.812]], "sites_fractional": [["W", 0.1469, 0.6585, 0.0455], ["S", 0.8132, 0.324, 0.9906], ["S", 0.8137, 0.3261, 0.1019], ["W", 0.314, 0.9921, 0.0457], ["S", 0.981, 0.6588, 0.9887], ["S", 0.9807, 0.6591, 0.1015], ["W", 0.1457, 0.1576, 0.0456], ["S", 0.8138, 0.8261, 0.9891], ["S", 0.8124, 0.8231, 0.1014], ["W", 0.3136, 0.4918, 0.0451], ["S", 0.9787, 0.1573, 0.9903], ["S", 0.9798, 0.158, 0.1024], ["W", 0.4792, 0.8243, 0.0454], ["S", 0.1463, 0.4909, 0.9897], ["S", 0.1481, 0.4925, 0.1016], ["W", 0.4812, 0.3257, 0.045], ["S", 0.1468, 0.992, 0.9896], ["S", 0.1455, 0.9903, 0.101], ["W", 0.6465, 0.6578, 0.0449], ["S", 0.3122, 0.324, 0.989], ["S", 0.3137, 0.3249, 0.1007], ["W", 0.8131, 0.9909, 0.0458], ["S", 0.4796, 0.6584, 0.9888], ["S", 0.4799, 0.6576, 0.1013], ["W", 0.6458, 0.1584, 0.0458], ["S", 0.3138, 0.8261, 0.9899], ["S", 0.3126, 0.8244, 0.1018], ["W", 0.8138, 0.4926, 0.0455], ["S", 0.4804, 0.1585, 0.9894], ["S", 0.4796, 0.1596, 0.1018], ["W", 0.9793, 0.8242, 0.0453], ["S", 0.6479, 0.4918, 0.9888], ["S", 0.6471, 0.4925, 0.1013], ["W", 0.9803, 0.3246, 0.0463], ["S", 0.6471, 0.9918, 0.9894], ["S", 0.6449, 0.9913, 0.1009], ["O", 0.0709, 0.5647, 0.42], ["Al", 0.4149, 0.7554, 0.5775], ["Sr", 0.3251, 0.931, 0.502], ["O", 0.8983, 0.545, 0.785], ["O", 0.2996, 0.1021, 0.3509], ["Al", 0.8888, 0.2449, 0.8596], ["Sr", 0.7562, 0.9831, 0.2027], ["O", 0.5476, 0.065, 0.552], ["O", 0.3132, 0.3908, 0.2124], ["Al", 0.4031, 0.3763, 0.2645], ["Sr", 0.9604, 0.3318, 0.5075], ["Sr", 0.7727, 0.8815, 0.653], ["Sr", 0.5914, 0.6343, 0.5416], ["O", 0.0262, 0.6203, 0.6253], ["Sr", 0.2865, 0.5879, 0.4681], ["O", 0.8643, 0.7089, 0.2835], ["O", 0.2064, 0.1768, 0.8215], ["Al", 0.6981, 0.6868, 0.304], ["Sr", 0.979, 0.1593, 0.7396], ["Al", 0.1509, 0.66, 0.5794], ["Al", 0.9376, 0.7058, 0.6007], ["O", 0.9744, 0.1508, 0.6558], ["O", 0.5521, 0.7731, 0.6124], ["Sr", 0.0378, 0.701, 0.8502], ["O", 0.1347, 0.7675, 0.346], ["O", 0.9602, 0.2779, 0.4205], ["Al", 0.9584, 0.1465, 0.5937], ["O", 0.2685, 0.1151, 0.5357], ["O", 0.387, 0.6153, 0.7199], ["O", 0.8952, 0.9837, 0.8066], ["O", 0.2675, 0.5948, 0.6002], ["O", 0.7442, 0.8509, 0.2745], ["O", 0.3079, 0.8344, 0.5873], ["Sr", 0.5425, 0.2588, 0.3375], ["O", 0.3465, 0.8127, 0.4189], ["Al", 0.745, 0.8607, 0.7739], ["O", 0.6637, 0.3058, 0.6087], ["O", 0.2521, 0.7124, 0.8819], ["O", 0.7659, 0.5221, 0.6738], ["O", 0.1931, 0.861, 0.2251], ["O", 0.6407, 0.8985, 0.4173], ["O", 0.1029, 0.5746, 0.5235], ["O", 0.2212, 0.3368, 0.7358], ["Al", 0.2453, 0.0422, 0.8426], ["Sr", 0.1965, 0.4566, 0.8769], ["O", 0.0257, 0.5003, 0.2032], ["O", 0.2621, 0.3639, 0.4099], ["Sr", 0.6638, 0.4739, 0.7501], ["Sr", 0.4672, 0.9091, 0.8338], ["O", 0.4621, 0.4627, 0.7918], ["O", 0.8388, 0.2106, 0.5816], ["Sr", 0.5322, 0.2815, 0.5335], ["Sr", 0.033, 0.6238, 0.2761], ["Al", 0.9572, 0.4107, 0.3848], ["Al", 0.6639, 0.2854, 0.4369], ["O", 0.5322, 0.3379, 0.432], ["O", 0.7818, 0.2695, 0.7324], ["Al", 0.6612, 0.0903, 0.7193], ["Al", 0.9215, 0.4081, 0.7653], ["O", 0.0584, 0.7891, 0.5531], ["Sr", 0.4061, 0.821, 0.6768], ["O", 0.4615, 0.7651, 0.5174], ["O", 0.0981, 0.8282, 0.4435], ["O", 0.7735, 0.3555, 0.3855], ["Al", 0.6596, 0.7463, 0.4205], ["O", 0.3763, 0.3994, 0.5018], ["Al", 0.3443, 0.022, 0.7447], ["O", 0.0809, 0.9487, 0.8716], ["O", 0.7754, 0.7427, 0.7419], ["O", 0.4279, 0.2337, 0.2578], ["Al", 0.2179, 0.4956, 0.745], ["O", 0.9724, 0.3194, 0.8053], ["Al", 0.2227, 0.2446, 0.5232], ["Al", 0.0238, 0.064, 0.8499], ["Sr", 0.9893, 0.8609, 0.3683], ["O", 0.5017, 0.4355, 0.6053], ["Sr", 0.6828, 0.9864, 0.5045], ["O", 0.5362, 0.5304, 0.2933], ["Al", 0.4245, 0.4121, 0.4388], ["O", 0.0634, 0.4794, 0.7228], ["O", 0.7295, 0.7343, 0.365], ["Sr", 0.7877, 0.0561, 0.3337], ["Al", 0.1655, 0.7474, 0.4052], ["Sr", 0.2093, 0.985, 0.616], ["O", 0.249, 0.3145, 0.3015], ["Sr", 0.0641, 0.339, 0.2513], ["Al", 0.4534, 0.6165, 0.7807], ["O", 0.4947, 0.593, 0.4267], ["O", 0.0706, 0.007, 0.2878], ["O", 0.9638, 0.8372, 0.641], ["O", 0.28, 0.5665, 0.8029], ["O", 0.7304, 0.9779, 0.732], ["O", 0.0877, 0.179, 0.4788], ["Al", 0.9191, 0.8786, 0.257], ["Al", 0.5196, 0.9569, 0.4036], ["O", 0.393, 0.2011, 0.7484], ["O", 0.4021, 0.0904, 0.8741], ["O", 0.5808, 0.7751, 0.8044], ["Sr", 0.3079, 0.5356, 0.3438], ["O", 0.8398, 0.153, 0.2565], ["O", 0.9454, 0.4146, 0.8882], ["O", 0.773, 0.5908, 0.5751], ["Sr", 0.9962, 0.9346, 0.5034], ["Al", 0.6576, 0.1448, 0.6004], ["Sr", 0.3314, 0.9327, 0.3005], ["Sr", 0.3005, 0.4238, 0.6398], ["O", 0.5498, 0.0268, 0.3455], ["Al", 0.0881, 0.2277, 0.4186], ["Al", 0.3225, 0.2952, 0.7747], ["O", 0.9505, 0.9469, 0.1994], ["O", 0.9982, 0.1851, 0.8823], ["O", 0.7653, 0.7618, 0.4709], ["O", 0.7042, 0.134, 0.8614], ["Al", 0.6675, 0.4638, 0.6215], ["O", 0.4982, 0.0078, 0.7495], ["O", 0.8689, 0.9851, 0.5636], ["O", 0.5637, 0.0972, 0.4451], ["O", 0.0387, 0.4322, 0.3291], ["O", 0.2937, 0.6769, 0.2791], ["O", 0.0418, 0.1074, 0.3717], ["Sr", 0.916, 0.6123, 0.486], ["O", 0.6259, 0.063, 0.6572], ["O", 0.2503, 0.9309, 0.7987], ["O", 0.1305, 0.2689, 0.571], ["Sr", 0.8971, 0.3823, 0.6518], ["O", 0.2495, 0.9204, 0.6958], ["O", 0.7591, 0.3592, 0.4893], ["Sr", 0.9871, 0.7284, 0.7116], ["Sr", 0.2088, 0.084, 0.2082], ["Al", 0.1805, 0.1459, 0.3288], ["H", 0.337, 0.6811, 0.2487], ["H", 0.3599, 0.4356, 0.1831], ["H", 0.9506, 0.4674, 0.1803], ["H", 0.1908, 0.8011, 0.1995], ["H", 0.2641, 0.7464, 0.9146], ["H", 0.6537, 0.1823, 0.8693], ["H", 0.4154, 0.1242, 0.9067], ["H", 0.9122, 0.4082, 0.9208]]}, "structure_after_r2scan": {"lattice_angstrom": [[10.97, 0.0, 0.0], [-5.485, 9.5, 0.0], [0.0, 0.0, 27.812]], "sites_fractional": [["W", 0.0916, 0.6049, 0.0519], ["S", 0.7585, 0.273, 0.9952], ["S", 0.7599, 0.2725, 0.1079], ["W", 0.258, 0.9394, 0.0513], ["S", 0.9257, 0.6061, 0.9952], ["S", 0.9261, 0.6056, 0.1087], ["W", 0.091, 0.1043, 0.0506], ["S", 0.76, 0.7731, 0.9949], ["S", 0.7589, 0.7727, 0.1083], ["W", 0.2585, 0.4387, 0.0508], ["S", 0.9244, 0.1048, 0.9944], ["S", 0.9265, 0.1068, 0.1074], ["W", 0.425, 0.7719, 0.0511], ["S", 0.0932, 0.44, 0.9947], ["S", 0.0928, 0.4385, 0.1079], ["W", 0.426, 0.2727, 0.051], ["S", 0.0909, 0.9376, 0.9946], ["S", 0.0917, 0.9391, 0.108], ["W", 0.5931, 0.6063, 0.0511], ["S", 0.2586, 0.2716, 0.9942], ["S", 0.2577, 0.271, 0.1067], ["W", 0.759, 0.9391, 0.0513], ["S", 0.4258, 0.606, 0.9945], ["S", 0.4255, 0.6055, 0.1073], ["W", 0.5921, 0.1062, 0.0513], ["S", 0.2579, 0.7724, 0.9957], ["S", 0.2584, 0.7722, 0.1079], ["W", 0.7593, 0.44, 0.0518], ["S", 0.4253, 0.1056, 0.9949], ["S", 0.4252, 0.1063, 0.1078], ["W", 0.9254, 0.7723, 0.0519], ["S", 0.5932, 0.4395, 0.9948], ["S", 0.5917, 0.4394, 0.1079], ["W", 0.9264, 0.2727, 0.0509], ["S", 0.5917, 0.9391, 0.9948], ["S", 0.5907, 0.9387, 0.1072], ["O", 0.0792, 0.5677, 0.4194], ["Al", 0.4307, 0.7711, 0.575], ["Sr", 0.339, 0.9431, 0.499], ["O", 0.9199, 0.5618, 0.7841], ["O", 0.3088, 0.1024, 0.3447], ["Al", 0.8983, 0.2518, 0.8607], ["Sr", 0.7518, 0.9997, 0.2077], ["O", 0.5694, 0.0777, 0.5506], ["O", 0.3259, 0.4093, 0.2104], ["Al", 0.4179, 0.3947, 0.2623], ["Sr", 0.9715, 0.3429, 0.5043], ["Sr", 0.7932, 0.9052, 0.6496], ["Sr", 0.6024, 0.6422, 0.5409], ["O", 0.0419, 0.6356, 0.6241], ["Sr", 0.2997, 0.5965, 0.4667], ["O", 0.8708, 0.7223, 0.279], ["O", 0.2299, 0.2061, 0.8218], ["Al", 0.7081, 0.7026, 0.303], ["Sr", 0.002, 0.1831, 0.7381], ["Al", 0.1666, 0.6725, 0.5783], ["Al", 0.951, 0.7184, 0.5987], ["O", 0.0077, 0.1771, 0.6537], ["O", 0.574, 0.797, 0.6081], ["Sr", 0.0547, 0.7421, 0.8412], ["O", 0.1383, 0.7644, 0.3437], ["O", 0.9695, 0.2807, 0.4161], ["Al", 0.9828, 0.1687, 0.5918], ["O", 0.2842, 0.1267, 0.5327], ["O", 0.4137, 0.6423, 0.7194], ["O", 0.9202, 0.0118, 0.8075], ["O", 0.2865, 0.6122, 0.6001], ["O", 0.7545, 0.87, 0.2758], ["O", 0.3224, 0.8491, 0.5845], ["Sr", 0.5527, 0.2607, 0.3336], ["O", 0.3563, 0.8159, 0.4142], ["Al", 0.7724, 0.8828, 0.7749], ["O", 0.6797, 0.318, 0.6077], ["O", 0.2534, 0.7317, 0.8802], ["O", 0.7793, 0.5333, 0.6734], ["O", 0.2104, 0.8774, 0.2224], ["O", 0.6554, 0.9105, 0.4152], ["O", 0.1158, 0.5845, 0.5228], ["O", 0.2448, 0.3611, 0.7355], ["Al", 0.2722, 0.072, 0.8402], ["Sr", 0.1948, 0.4781, 0.8723], ["O", 0.9863, 0.4786, 0.2007], ["O", 0.276, 0.375, 0.4063], ["Sr", 0.6878, 0.4969, 0.751], ["Sr", 0.4773, 0.9172, 0.8298], ["O", 0.4853, 0.4866, 0.7916], ["O", 0.8621, 0.2318, 0.5812], ["Sr", 0.5499, 0.2918, 0.5325], ["Sr", 0.0331, 0.6294, 0.2725], ["Al", 0.9677, 0.4179, 0.3826], ["Al", 0.6732, 0.2928, 0.4332], ["O", 0.544, 0.3471, 0.4252], ["O", 0.808, 0.2815, 0.7336], ["Al", 0.6833, 0.1045, 0.719], ["Al", 0.9442, 0.4248, 0.7661], ["O", 0.0702, 0.8019, 0.551], ["Sr", 0.4255, 0.8409, 0.6736], ["O", 0.4725, 0.7747, 0.5147], ["O", 0.1101, 0.8344, 0.4409], ["O", 0.7824, 0.3546, 0.3812], ["Al", 0.6724, 0.757, 0.4189], ["O", 0.3959, 0.4111, 0.4983], ["Al", 0.3646, 0.0427, 0.7427], ["O", 0.1116, 0.9805, 0.8721], ["O", 0.8079, 0.7621, 0.7473], ["O", 0.4515, 0.259, 0.2527], ["Al", 0.2447, 0.522, 0.7435], ["O", 0.9946, 0.3411, 0.809], ["Al", 0.2416, 0.2583, 0.5201], ["Al", 0.0494, 0.0919, 0.8507], ["Sr", 0.0014, 0.8684, 0.3664], ["O", 0.5136, 0.4449, 0.6048], ["Sr", 0.6965, 0.9911, 0.5035], ["O", 0.5428, 0.5528, 0.2907], ["Al", 0.4399, 0.4241, 0.4349], ["O", 0.0846, 0.4962, 0.7231], ["O", 0.7449, 0.743, 0.3642], ["Sr", 0.809, 0.0846, 0.3376], ["Al", 0.1735, 0.7491, 0.4031], ["Sr", 0.2206, 0.9991, 0.613], ["O", 0.2615, 0.322, 0.2988], ["Sr", 0.079, 0.3561, 0.2509], ["Al", 0.4792, 0.6412, 0.78], ["O", 0.5068, 0.6046, 0.4231], ["O", 0.079, 0.0185, 0.2845], ["O", 0.9762, 0.849, 0.6392], ["O", 0.3055, 0.5954, 0.8018], ["O", 0.7542, 0.9933, 0.7311], ["O", 0.1048, 0.1936, 0.4764], ["Al", 0.9241, 0.8937, 0.2549], ["Al", 0.5301, 0.9631, 0.4016], ["O", 0.4131, 0.2206, 0.7499], ["O", 0.4311, 0.118, 0.8703], ["O", 0.6068, 0.7978, 0.8049], ["Sr", 0.3216, 0.5496, 0.3416], ["O", 0.8519, 0.1735, 0.258], ["O", 0.9384, 0.4132, 0.8916], ["O", 0.7855, 0.6006, 0.5743], ["Sr", 0.0105, 0.9479, 0.501], ["Al", 0.6792, 0.1598, 0.5989], ["Sr", 0.3386, 0.9267, 0.3007], ["Sr", 0.3063, 0.4282, 0.6376], ["O", 0.5587, 0.0296, 0.343], ["Al", 0.1034, 0.2385, 0.416], ["Al", 0.346, 0.3203, 0.7743], ["O", 0.9507, 0.9636, 0.197], ["O", 0.0147, 0.2028, 0.8857], ["O", 0.7754, 0.7748, 0.4705], ["O", 0.7144, 0.1362, 0.8596], ["Al", 0.68, 0.4743, 0.6211], ["O", 0.5167, 0.024, 0.7473], ["O", 0.8923, 0.0059, 0.5627], ["O", 0.5712, 0.1042, 0.4423], ["O", 0.0498, 0.4431, 0.3269], ["O", 0.2877, 0.6658, 0.2702], ["O", 0.0577, 0.115, 0.3702], ["Sr", 0.9293, 0.6236, 0.4856], ["O", 0.6536, 0.0813, 0.6565], ["O", 0.2679, 0.9533, 0.797], ["O", 0.1529, 0.2876, 0.5676], ["Sr", 0.9128, 0.3977, 0.6518], ["O", 0.2682, 0.9414, 0.694], ["O", 0.77, 0.3697, 0.4851], ["Sr", 0.0067, 0.743, 0.7084], ["Sr", 0.2218, 0.1001, 0.2107], ["Al", 0.192, 0.1537, 0.3264], ["H", 0.3434, 0.675, 0.2422], ["H", 0.3784, 0.4678, 0.1838], ["H", 0.8879, 0.4088, 0.1979], ["H", 0.225, 0.8226, 0.1986], ["H", 0.2592, 0.7674, 0.9123], ["H", 0.6619, 0.1843, 0.8648], ["H", 0.4457, 0.1557, 0.9023], ["H", 0.8958, 0.4059, 0.9224]]}, "definitions": "The barrier for holes is the channel's valence edge less the insulator's, and that for electrons is the insulator's conduction edge less the channel's. By our own rule, the glass's valence edge passes over one filled level for every 20 anions, which in oxides usually puts it 0.2 to 0.7 eV under the highest, and with nitrogen can put it further. Its conduction edge passes over up to as many empty levels that are spread over fewer than ten atoms.", "run_times": ["r²SCAN and HSE06 on the channel in our DFT code, 2 runs (3 to 12 atoms): 22 to 28 s each on 16 vCPUs (AMD EPYC, Intel Xeon).", "melt, quench and vibrations of the glass with PET-MAD, 6 runs (108 atoms): 1,453 to 2,055 s each on 4 vCPUs (AMD EPYC).", "r²SCAN relaxation of the glass in our DFT code, 6 runs (108 atoms): 130 to 742 s each on 16 vCPUs (AMD EPYC).", "levels of the glass in our DFT code, once with HSE06 and twice with dielectric-dependent PBE0, 6 runs (108 atoms): 203 to 327 s each on 16 vCPUs (AMD EPYC).", "melt and quench of the film with PET-MAD, 16 runs (138 atoms): 808 to 5,448 s each on 4 vCPUs (AMD EPYC, Intel Xeon).", "relaxation of the sheet on the film with PET-MAD and D3, 16 runs (174 atoms): 375 to 2,332 s each on 4 vCPUs (AMD EPYC).", "r²SCAN+rVV10 relaxation of the stack in our DFT code, 16 runs (174 atoms): 80 to 173 s each on 16 vCPUs (AMD EPYC)."]}